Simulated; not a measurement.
{"material": "amorphous Al₂O₃ on monolayer MoSe₂", "family": "amorphous insulators on monolayer channels", "design": {"channel": "MoSe2", "host": "Al", "guest": null, "share": 0.5, "nitrogen": 0}, "what": "one periodic stack of amorphous Al₂O₃ and monolayer MoSe₂, with two interfaces", "formula": "Al58Mo12H8O91Se24", "method": "A stack is periodic, with one perfect trigonal prismatic sheet of 12 formula units between the two faces of a film of the insulator. The film was melted and quenched alone by the learned potential PET-MAD, with every mass set to 25 u, and four hydrogens on each face, which extra anions balance (two H₂O in an oxide). Restraints kept it within 21 Å, the anions apart, and each hydrogen on an anion near its face. That potential, with D3's dispersion, laid the sheet on the film and set the stack's height. Then r²SCAN+rVV10 relaxed its atoms for up to about eight steps at Γ, and r²SCAN at one other k-point lined up the sheet and the film's middle by the potentials at their atoms. The insulator's edges are medians over 6 cells of the glass alone, which PET-MAD quenched and r²SCAN relaxed. They are from PBE0 with 1/ε∞ of exact exchange, in one snapshot of PET-MAD's zero-point and 300 K vibrations. The sheet is cut from the 2H crystal, as r²SCAN+rVV10 relaxes that. Its edges are the free sheet's in HSE06, each moved as spin–orbit coupling moves r²SCAN's. The code is our DFT code, but for the crystal, the spin–orbit shifts and the glass's ε∞, which are VASP's.", "check_against_measurements": {"summary": "This method failed its check, against 20 barriers for holes by photoemission on MoS₂ and WS₂ of one or more layers. A change of insulator was 1.31 eV off (root mean square), where 0.5 was allowed and predicting no change gives 1.28. The values were 1.0 eV off, and the worst, one each of TiO₂ and ZnO, 2.5 eV. Three changes of channel on silica were 0.95 eV off, against 0.57. Six conduction edges by internal photoemission were from 0.4 eV too low to 1.4 eV too high. These figures are from before hydrogen was tethered to the anions in the melt. The channel's gap, which the barrier for electrons subtracts, is unchecked, as are the density, the permittivity and the bonds.", "properties": {}}, "caveats": ["The barriers rest on the dipoles of the film's faces, which the potential and the assumed amount of hydrogen set, and the standard errors leave that out. The potential feels no long-range field, and nothing keeps a film unpolarised. So a stack's barriers are for the film's middle, between faces whose own can differ by 2 eV. An insulator that is grown on a sheet may meet it quite differently, and its screening of the sheet's gap isn't included.", "A stack has a gap if r²SCAN gives it over 0.3 eV at its one k-point. The others are averaged in, and the mean is unsound if they are the majority.", "By our own rule, a cell is partly crystallised if its cations' strongest Bragg peak is over half a perfect crystal's. Glassy ones have 0.15 to 0.4 of it, and some lie between.", "The hybrid's gaps of these glasses can miss those of real films by about 2 eV either way. Silica's is 9.9 eV against a measured 8.9 (Afanas'ev and Stesmans, 2000).", "The quick quench leaves defects in some films, such as molecules of water, or silicon with under four anions."], "this_stack": {"electron_barrier_ev": 1.171, "hole_barrier_ev": 4.28, "r2scan_gap_at_one_k_point_ev": 1.999}, "mean_of_all_stacks": {"electron_barrier_ev": 1.674, "hole_barrier_ev": 3.777, "percent_with_a_gap": 100.0}, "partly_crystallised": false, "strongest_bragg_peak_of_the_cations": 0.196, "closest_pair_across_without_hydrogen": {"atoms": "Se–O", "angstrom": 2.93}, "hydrogens_on_no_anion": 0, "quench_ps": 14.7, "structure_from_learned_potential": {"lattice_angstrom": [[11.46, 0.0, 0.0], [-5.73, 9.924, 0.0], [0.0, 0.0, 24.766]], "sites_fractional": [["Mo", 0.1659, 0.6746, 0.0586], ["Se", 0.8312, 0.3424, 0.9906], ["Se", 0.8315, 0.34, 0.1248], ["Mo", 0.3323, 0.0077, 0.0579], ["Se", 0.9976, 0.6717, 0.9934], ["Se", 0.9981, 0.6755, 0.125], ["Mo", 0.1653, 0.1755, 0.0568], ["Se", 0.8325, 0.84, 0.9903], ["Se", 0.8312, 0.842, 0.1238], ["Mo", 0.3314, 0.5086, 0.0568], ["Se", 0.9988, 0.1756, 0.9895], ["Se", 0.9978, 0.1742, 0.1228], ["Mo", 0.498, 0.8412, 0.0572], ["Se", 0.1645, 0.509, 0.9904], ["Se", 0.1654, 0.5072, 0.1244], ["Mo", 0.4975, 0.3403, 0.0576], ["Se", 0.1658, 0.0082, 0.9911], ["Se", 0.1654, 0.0093, 0.1243], ["Mo", 0.6645, 0.674, 0.0577], ["Se", 0.3319, 0.3415, 0.99], ["Se", 0.3314, 0.3427, 0.1231], ["Mo", 0.832, 0.0082, 0.0562], ["Se", 0.4992, 0.6752, 0.9903], ["Se", 0.4979, 0.6744, 0.1239], ["Mo", 0.6649, 0.1746, 0.0574], ["Se", 0.3307, 0.8406, 0.991], ["Se", 0.333, 0.8419, 0.1249], ["Mo", 0.8305, 0.5066, 0.059], ["Se", 0.498, 0.1739, 0.9906], ["Se", 0.4986, 0.1748, 0.1246], ["Mo", 0.9988, 0.8414, 0.058], ["Se", 0.6645, 0.5065, 0.9918], ["Se", 0.6631, 0.5073, 0.1249], ["Mo", 0.9985, 0.3419, 0.057], ["Se", 0.6648, 0.0086, 0.9897], ["Se", 0.6657, 0.0075, 0.1238], ["O", 0.0968, 0.1447, 0.6328], ["O", 0.6273, 0.3602, 0.6468], ["Al", 0.9148, 0.0305, 0.6338], ["Al", 0.977, 0.0208, 0.2836], ["O", 0.6326, 0.297, 0.7685], ["O", 0.9103, 0.2305, 0.3537], ["Al", 0.5022, 0.4509, 0.3924], ["Al", 0.2008, 0.2698, 0.681], ["Al", 0.5269, 0.8424, 0.7616], ["Al", 0.8063, 0.4732, 0.6627], ["Al", 0.5861, 0.4624, 0.5277], ["O", 0.1531, 0.5594, 0.6093], ["O", 0.5526, 0.7239, 0.32], ["Al", 0.2557, 0.207, 0.5789], ["O", 0.6504, 0.4763, 0.3615], ["O", 0.6069, 0.9087, 0.6978], ["O", 0.2479, 0.9716, 0.789], ["O", 0.9759, 0.3778, 0.2536], ["O", 0.3898, 0.6528, 0.6493], ["O", 0.9695, 0.8999, 0.6638], ["O", 0.3757, 0.2698, 0.807], ["Al", 0.9136, 0.0903, 0.3872], ["O", 0.7551, 0.2256, 0.8612], ["Al", 0.8957, 0.6691, 0.5557], ["O", 0.7611, 0.6296, 0.5099], ["O", 0.356, 0.5415, 0.2677], ["O", 0.0383, 0.3622, 0.5332], ["Al", 0.0604, 0.8257, 0.4037], ["Al", 0.8247, 0.5643, 0.3622], ["Al", 0.0984, 0.9914, 0.4992], ["O", 0.9887, 0.8861, 0.2504], ["O", 0.8326, 0.6003, 0.8812], ["Al", 0.667, 0.262, 0.4686], ["O", 0.1248, 0.1447, 0.5265], ["O", 0.3952, 0.2904, 0.5349], ["O", 0.8875, 0.0794, 0.5665], ["O", 0.5346, 0.8241, 0.5787], ["Al", 0.2783, 0.8195, 0.3588], ["O", 0.1174, 0.5671, 0.4492], ["O", 0.8661, 0.6995, 0.3167], ["O", 0.8322, 0.3634, 0.6066], ["O", 0.846, 0.6078, 0.7191], ["Al", 0.2399, 0.1211, 0.7892], ["O", 0.6619, 0.0379, 0.5215], ["O", 0.9137, 0.1204, 0.4572], ["O", 0.8699, 0.1385, 0.672], ["O", 0.0346, 0.6443, 0.2515], ["Al", 0.31, 0.3691, 0.2771], ["O", 0.2556, 0.0567, 0.4687], ["O", 0.3282, 0.8442, 0.5848], ["Al", 0.3888, 0.2465, 0.4661], ["Al", 0.5281, 0.3619, 0.776], ["O", 0.0251, 0.0642, 0.3506], ["Al", 0.904, 0.4837, 0.2684], ["Al", 0.0792, 0.8677, 0.8209], ["O", 0.7392, 0.9591, 0.3896], ["O", 0.5828, 0.9853, 0.3021], ["Al", 0.9975, 0.5845, 0.7444], ["O", 0.8145, 0.3991, 0.4382], ["Al", 0.2187, 0.561, 0.6758], ["O", 0.7392, 0.4342, 0.254], ["O", 0.1336, 0.8393, 0.3388], ["O", 0.862, 0.9801, 0.7512], ["O", 0.9317, 0.6578, 0.4175], ["Al", 0.9938, 0.46, 0.5762], ["Al", 0.749, 0.0774, 0.8492], ["O", 0.656, 0.34, 0.5303], ["O", 0.2458, 0.9268, 0.6819], ["O", 0.0829, 0.031, 0.8241], ["O", 0.0701, 0.7439, 0.7745], ["Al", 0.9573, 0.5465, 0.4596], ["O", 0.2022, 0.1414, 0.72], ["Al", 0.603, 0.3562, 0.2975], ["O", 0.7978, 0.9119, 0.2881], ["Al", 0.8073, 0.7716, 0.2657], ["Al", 0.8376, 0.7991, 0.4865], ["Al", 0.3356, 0.6907, 0.5847], ["O", 0.4717, 0.1802, 0.2783], ["O", 0.5714, 0.5274, 0.589], ["Al", 0.2881, 0.7312, 0.4595], ["Al", 0.9478, 0.2996, 0.7029], ["Al", 0.8029, 0.295, 0.3765], ["O", 0.3503, 0.2814, 0.3981], ["O", 0.4965, 0.1777, 0.4532], ["O", 0.1747, 0.6528, 0.7189], ["O", 0.2768, 0.7126, 0.3049], ["O", 0.844, 0.2279, 0.7598], ["Al", 0.2451, 0.3523, 0.3908], ["Al", 0.5881, 0.7829, 0.6496], ["O", 0.9841, 0.9009, 0.4424], ["O", 0.488, 0.6802, 0.7692], ["O", 0.4892, 0.4384, 0.7161], ["Al", 0.8366, 0.7328, 0.6751], ["Al", 0.5311, 0.5976, 0.2704], ["O", 0.6527, 0.2519, 0.341], ["O", 0.1786, 0.3409, 0.3254], ["Al", 0.9046, 0.9531, 0.8145], ["O", 0.2054, 0.8247, 0.4306], ["O", 0.3905, 0.5165, 0.3796], ["Al", 0.0292, 0.7732, 0.2827], ["Al", 0.7199, 0.9335, 0.5567], ["O", 0.9789, 0.8439, 0.5373], ["O", 0.5162, 0.0901, 0.5958], ["Al", 0.7729, 0.312, 0.8008], ["Al", 0.4947, 0.9492, 0.549], ["Al", 0.526, 0.0893, 0.3228], ["Al", 0.1452, 0.0126, 0.6668], ["O", 0.332, 0.3291, 0.6332], ["Al", 0.3415, 0.9803, 0.6212], ["O", 0.8364, 0.0008, 0.8672], ["O", 0.7544, 0.8757, 0.618], ["Al", 0.6604, 0.9014, 0.325], ["O", 0.2457, 0.0546, 0.6027], ["O", 0.8572, 0.6284, 0.6227], ["Al", 0.8165, 0.6096, 0.8042], ["Al", 0.7636, 0.047, 0.7325], ["O", 0.0052, 0.1614, 0.2491], ["O", 0.3024, 0.6281, 0.5152], ["O", 0.6661, 0.6941, 0.6883], ["Al", 0.1696, 0.4719, 0.4876], ["O", 0.8905, 0.7894, 0.8107], ["Al", 0.0156, 0.2755, 0.2963], ["O", 0.4116, 0.9022, 0.4841], ["Al", 0.5721, 0.6026, 0.7469], ["O", 0.2655, 0.2254, 0.24], ["O", 0.8873, 0.4935, 0.7996], ["Al", 0.7269, 0.0211, 0.4562], ["O", 0.6402, 0.5401, 0.7966], ["O", 0.736, 0.8707, 0.4926], ["O", 0.4843, 0.4247, 0.2907], ["O", 0.1351, 0.3798, 0.6955], ["O", 0.711, 0.1586, 0.4295], ["O", 0.9339, 0.4471, 0.6956], ["O", 0.1713, 0.3467, 0.4511], ["O", 0.354, 0.7314, 0.3944], ["O", 0.6693, 0.6639, 0.2306], ["Al", 0.5096, 0.4266, 0.6454], ["O", 0.8971, 0.4657, 0.341], ["O", 0.53, 0.4395, 0.4607], ["O", 0.3967, 0.9929, 0.3704], ["O", 0.6468, 0.9902, 0.794], ["O", 0.9683, 0.5727, 0.5316], ["O", 0.388, 0.8664, 0.7705], ["Al", 0.3692, 0.0049, 0.4419], ["O", 0.0811, 0.7981, 0.884], ["Al", 0.6498, 0.2673, 0.5938], ["Al", 0.3766, 0.6412, 0.3372], ["Al", 0.2306, 0.8351, 0.7434], ["Al", 0.9987, 0.1902, 0.5177], ["H", 0.2141, 0.6794, 0.2746], ["H", 0.1747, 0.1857, 0.2258], ["H", 0.3881, 0.164, 0.2615], ["H", 0.974, 0.3506, 0.2165], ["H", 0.4156, 0.949, 0.7906], ["H", 0.7803, 0.6329, 0.8998], ["H", 0.9308, 0.6723, 0.8884], ["H", 0.1134, 0.8591, 0.914]]}, "structure_after_r2scan": {"lattice_angstrom": [[11.46, 0.0, 0.0], [-5.73, 9.924, 0.0], [0.0, 0.0, 24.766]], "sites_fractional": [["Mo", 0.11, 0.7019, 0.0608], ["Se", 0.7766, 0.3689, 0.9918], ["Se", 0.7771, 0.3668, 0.1265], ["Mo", 0.2768, 0.0355, 0.0598], ["Se", 0.9428, 0.7024, 0.9952], ["Se", 0.9416, 0.7009, 0.1278], ["Mo", 0.1099, 0.2023, 0.0589], ["Se", 0.7773, 0.8675, 0.9927], ["Se", 0.7759, 0.8691, 0.1273], ["Mo", 0.2772, 0.5359, 0.059], ["Se", 0.9429, 0.2016, 0.9916], ["Se", 0.9432, 0.2026, 0.1257], ["Mo", 0.4444, 0.8684, 0.0599], ["Se", 0.1104, 0.5371, 0.9922], ["Se", 0.1105, 0.5344, 0.1265], ["Mo", 0.4423, 0.367, 0.0583], ["Se", 0.109, 0.034, 0.9925], ["Se", 0.111, 0.0373, 0.1266], ["Mo", 0.6105, 0.7013, 0.06], ["Se", 0.2758, 0.3686, 0.9915], ["Se", 0.2769, 0.3695, 0.1256], ["Mo", 0.7766, 0.0349, 0.0591], ["Se", 0.445, 0.7026, 0.9925], ["Se", 0.4436, 0.7012, 0.127], ["Mo", 0.6105, 0.2014, 0.0589], ["Se", 0.2771, 0.8682, 0.9937], ["Se", 0.2776, 0.8694, 0.1274], ["Mo", 0.7756, 0.5333, 0.0603], ["Se", 0.4428, 0.2002, 0.9917], ["Se", 0.4447, 0.2026, 0.1261], ["Mo", 0.943, 0.8694, 0.0608], ["Se", 0.611, 0.5354, 0.9923], ["Se", 0.6066, 0.5308, 0.1261], ["Mo", 0.9434, 0.3689, 0.0586], ["Se", 0.6102, 0.0342, 0.9919], ["Se", 0.6109, 0.0357, 0.1267], ["O", 0.1087, 0.1369, 0.6332], ["O", 0.6374, 0.3541, 0.6455], ["Al", 0.9267, 0.0238, 0.6335], ["Al", 0.9951, 0.0194, 0.2825], ["O", 0.6511, 0.2978, 0.7655], ["O", 0.9242, 0.2249, 0.3531], ["Al", 0.5149, 0.4456, 0.3918], ["Al", 0.2132, 0.2623, 0.6811], ["Al", 0.5392, 0.8373, 0.7613], ["Al", 0.8155, 0.466, 0.6626], ["Al", 0.5978, 0.4567, 0.5271], ["O", 0.1647, 0.5539, 0.6097], ["O", 0.5681, 0.7206, 0.321], ["Al", 0.2682, 0.201, 0.5783], ["O", 0.6652, 0.4718, 0.3625], ["O", 0.6183, 0.9025, 0.6972], ["O", 0.2628, 0.9624, 0.7916], ["O", 0.9831, 0.3685, 0.2521], ["O", 0.4015, 0.6464, 0.6492], ["O", 0.9812, 0.8919, 0.6628], ["O", 0.3901, 0.2593, 0.8067], ["Al", 0.9287, 0.085, 0.3869], ["O", 0.7679, 0.2245, 0.8599], ["Al", 0.9079, 0.6627, 0.5551], ["O", 0.7739, 0.624, 0.5092], ["O", 0.3723, 0.5388, 0.2679], ["O", 0.0511, 0.3568, 0.5333], ["Al", 0.0728, 0.8209, 0.4025], ["Al", 0.8391, 0.5597, 0.361], ["Al", 0.1111, 0.9858, 0.4987], ["O", 0.0039, 0.8828, 0.25], ["O", 0.8278, 0.5762, 0.881], ["Al", 0.6796, 0.2571, 0.4675], ["O", 0.1371, 0.139, 0.5263], ["O", 0.4076, 0.2841, 0.5346], ["O", 0.9003, 0.0736, 0.5662], ["O", 0.547, 0.8178, 0.5787], ["Al", 0.2918, 0.8144, 0.3586], ["O", 0.1314, 0.5622, 0.4489], ["O", 0.8823, 0.6974, 0.3168], ["O", 0.8433, 0.3565, 0.6061], ["O", 0.8501, 0.5975, 0.7182], ["Al", 0.2528, 0.1109, 0.7894], ["O", 0.6745, 0.0306, 0.5212], ["O", 0.9274, 0.1161, 0.4568], ["O", 0.8819, 0.132, 0.6721], ["O", 0.0483, 0.6392, 0.2507], ["Al", 0.3237, 0.3657, 0.2761], ["O", 0.2685, 0.0521, 0.4683], ["O", 0.3412, 0.8385, 0.5849], ["Al", 0.4014, 0.2419, 0.4655], ["Al", 0.5402, 0.3549, 0.7748], ["O", 0.0413, 0.0605, 0.3501], ["Al", 0.9174, 0.4789, 0.2674], ["Al", 0.0882, 0.857, 0.8205], ["O", 0.7543, 0.9543, 0.3892], ["O", 0.5968, 0.9809, 0.3023], ["Al", 0.0084, 0.5819, 0.7426], ["O", 0.83, 0.3929, 0.4383], ["Al", 0.2306, 0.5549, 0.6761], ["O", 0.753, 0.4339, 0.2558], ["O", 0.1482, 0.8348, 0.338], ["O", 0.87, 0.968, 0.7507], ["O", 0.9454, 0.6525, 0.4169], ["Al", 0.0056, 0.4542, 0.5763], ["Al", 0.7664, 0.0794, 0.8464], ["O", 0.6685, 0.3347, 0.5294], ["O", 0.261, 0.9229, 0.6816], ["O", 0.0932, 0.0201, 0.8222], ["O", 0.0754, 0.7472, 0.7661], ["Al", 0.9713, 0.5416, 0.459], ["O", 0.216, 0.1334, 0.7198], ["Al", 0.6157, 0.3514, 0.2982], ["O", 0.8151, 0.9113, 0.2881], ["Al", 0.8236, 0.7703, 0.2659], ["Al", 0.8508, 0.793, 0.4857], ["Al", 0.3479, 0.6848, 0.5849], ["O", 0.4859, 0.1762, 0.2785], ["O", 0.582, 0.5225, 0.588], ["Al", 0.3009, 0.7267, 0.4594], ["Al", 0.9597, 0.2939, 0.7024], ["Al", 0.8175, 0.29, 0.3763], ["O", 0.3626, 0.2763, 0.3975], ["O", 0.5091, 0.1733, 0.4523], ["O", 0.1861, 0.6454, 0.7198], ["O", 0.2905, 0.7071, 0.3051], ["O", 0.8582, 0.2227, 0.76], ["Al", 0.2579, 0.3476, 0.3903], ["Al", 0.5999, 0.7765, 0.6491], ["O", 0.9968, 0.8959, 0.4416], ["O", 0.5012, 0.6752, 0.7687], ["O", 0.4986, 0.4306, 0.7154], ["Al", 0.8468, 0.7252, 0.6741], ["Al", 0.5464, 0.5938, 0.2715], ["O", 0.6666, 0.2476, 0.3414], ["O", 0.1925, 0.3383, 0.3247], ["Al", 0.9148, 0.9442, 0.8144], ["O", 0.2178, 0.8197, 0.43], ["O", 0.4034, 0.5122, 0.3799], ["Al", 0.0448, 0.7695, 0.2814], ["Al", 0.7326, 0.9271, 0.5563], ["O", 0.9919, 0.8377, 0.5365], ["O", 0.5284, 0.0846, 0.595], ["Al", 0.7888, 0.3115, 0.7999], ["Al", 0.5073, 0.9432, 0.5485], ["Al", 0.5401, 0.0852, 0.3228], ["Al", 0.1568, 0.0054, 0.6662], ["O", 0.3429, 0.3233, 0.6325], ["Al", 0.3549, 0.9756, 0.6206], ["O", 0.8515, 0.0017, 0.8653], ["O", 0.7666, 0.8697, 0.6179], ["Al", 0.676, 0.8981, 0.3245], ["O", 0.2581, 0.0485, 0.6021], ["O", 0.8687, 0.6212, 0.622], ["Al", 0.8235, 0.6009, 0.8046], ["Al", 0.7759, 0.0401, 0.732], ["O", 0.0239, 0.1602, 0.2482], ["O", 0.3151, 0.6232, 0.5153], ["O", 0.6754, 0.6856, 0.6872], ["Al", 0.183, 0.4666, 0.4876], ["O", 0.8979, 0.7788, 0.8137], ["Al", 0.0291, 0.2719, 0.2953], ["O", 0.423, 0.8976, 0.4842], ["Al", 0.5818, 0.5951, 0.7459], ["O", 0.2873, 0.2241, 0.239], ["O", 0.9032, 0.4932, 0.7991], ["Al", 0.7409, 0.0161, 0.4558], ["O", 0.648, 0.5321, 0.796], ["O", 0.7499, 0.8651, 0.4921], ["O", 0.4975, 0.4205, 0.2925], ["O", 0.1467, 0.3727, 0.6953], ["O", 0.7232, 0.1525, 0.4292], ["O", 0.9445, 0.441, 0.6953], ["O", 0.1843, 0.3416, 0.4508], ["O", 0.3682, 0.7275, 0.3946], ["O", 0.6845, 0.6619, 0.232], ["Al", 0.5207, 0.4214, 0.6444], ["O", 0.9119, 0.4607, 0.3406], ["O", 0.5414, 0.4337, 0.4602], ["O", 0.4105, 0.9879, 0.3701], ["O", 0.6595, 0.9865, 0.793], ["O", 0.9813, 0.5669, 0.5311], ["O", 0.3975, 0.8555, 0.7714], ["Al", 0.382, 0.0004, 0.4414], ["O", 0.0827, 0.7708, 0.8797], ["Al", 0.6619, 0.2615, 0.5929], ["Al", 0.3914, 0.6376, 0.3374], ["Al", 0.2432, 0.8302, 0.7427], ["Al", 0.0115, 0.185, 0.5175], ["H", 0.2304, 0.6753, 0.2739], ["H", 0.2014, 0.1819, 0.2206], ["H", 0.4043, 0.1616, 0.2602], ["H", 0.9797, 0.3377, 0.2153], ["H", 0.4202, 0.9347, 0.7932], ["H", 0.7724, 0.6018, 0.9017], ["H", 0.9248, 0.6436, 0.8901], ["H", 0.1499, 0.8077, 0.9075]]}, "definitions": "The barrier for holes is the channel's valence edge less the insulator's, and that for electrons is the insulator's conduction edge less the channel's. By our own rule, the glass's valence edge passes over one filled level for every 20 anions, which in oxides usually puts it 0.2 to 0.7 eV under the highest, and with nitrogen can put it further. Its conduction edge passes over up to as many empty levels that are spread over fewer than ten atoms.", "run_times": ["r²SCAN and HSE06 on the channel in our DFT code, 2 runs (3 to 12 atoms): 10 to 58 s each on 16 vCPUs (AMD EPYC).", "melt, quench and vibrations of the glass with PET-MAD, 6 runs (125 atoms): 1,840 to 2,189 s each on 4 vCPUs (Intel Xeon).", "r²SCAN relaxation of the glass in our DFT code, 6 runs (125 atoms): 111 to 282 s each on 16 vCPUs (AMD EPYC, Intel Xeon).", "levels of the glass in our DFT code, once with HSE06 and twice with dielectric-dependent PBE0, 6 runs (125 atoms): 141 to 354 s each on 16 vCPUs (AMD EPYC, Intel Xeon).", "melt and quench of the film with PET-MAD, 16 runs (157 atoms): 1,715 to 5,771 s each on 4 vCPUs (AMD EPYC).", "relaxation of the sheet on the film with PET-MAD and D3, 16 runs (193 atoms): 701 to 1,358 s each on 4 vCPUs (AMD EPYC).", "r²SCAN+rVV10 relaxation of the stack in our DFT code, 16 runs (193 atoms): 76 to 397 s each on 16 vCPUs (AMD EPYC, Intel Xeon)."]}